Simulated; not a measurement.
{"material": "amorphous La₆₁Hf₃₄Ta₅ oxide", "nominal_atomic_percent": {"Hf": 12.5, "La": 22.43, "O": 63.24, "Ta": 1.84}, "how_its_cells_were_made": "The learned potential PET-MAD-S 1.6 cooled 6 melts of about 99 atoms (starting temperature 4200 to 4500 K) at 93 to 99 K/ps, with its pressure corrected to DFT's, to 45% of their starting temperature, and then to 300 K in a few ps. VASP, in r²SCAN+rVV10 without spin, then relaxed each glass's atoms and volume at 0 K. Springs kept the hot anions from pairing. So fast a quench leaves more disorder than a real glass has, and the composition may really crystallise or unmix.", "cell": "Number 5 of 6. One cell's values scatter about the glass's.", "atoms_in_the_cell": {"Hf": 12, "La": 22, "O": 62, "Ta": 2}, "structure": {"method": "A learned potential's quench, last relaxed in r²SCAN+rVV10 by our DFT code.", "cubic_cell_side_angstrom": 11.396, "positions_angstrom": {"Hf": [[0.61, 10.35, 2.06], [1.87, 0.69, 11.05], [5.71, 7.23, 5.17], [10.6, 7.36, 2.42], [0.59, 11.07, 7.91], [5.48, 5.33, 8.21], [4.2, 9.59, 2.47], [9.26, 8.94, 6.15], [9.61, 1.63, 1.45], [7.67, 7.5, 0.59], [3.97, 3.14, 1.8], [4.73, 6.35, 0.06]], "La": [[7.78, 9.6, 3.28], [1.46, 2.15, 3.93], [1.84, 8.22, 11.13], [9.46, 9.83, 10.41], [6.47, 0.1, 11.29], [9.94, 2.03, 9.4], [7.88, 4.89, 3.01], [10.05, 6.5, 8.81], [9.82, 1.33, 5.06], [0.24, 4.34, 1.22], [4.42, 2.55, 9.73], [6.55, 8.47, 8.43], [2.58, 6.35, 2.98], [4.77, 3.9, 5.24], [7.1, 0.68, 7.49], [7.57, 3.88, 10.94], [8.3, 4.29, 6.71], [1.62, 3.09, 7.51], [1.22, 9.22, 5.09], [2.48, 6.88, 8.0], [6.53, 1.6, 3.22], [3.83, 0.4, 5.7]], "O": [[6.76, 5.69, 0.95], [0.65, 7.69, 9.29], [10.25, 11.21, 8.79], [8.96, 2.05, 7.15], [8.73, 0.43, 2.91], [0.08, 6.0, 3.74], [2.66, 2.44, 0.23], [5.67, 10.86, 2.22], [7.98, 2.82, 1.64], [1.58, 6.93, 5.68], [3.95, 5.12, 1.38], [10.67, 9.13, 1.19], [2.4, 10.15, 7.15], [6.1, 7.68, 10.69], [0.16, 0.51, 0.75], [9.11, 7.4, 10.74], [5.42, 4.77, 10.13], [4.13, 6.06, 4.63], [8.84, 0.65, 11.21], [0.95, 1.63, 9.42], [8.42, 7.52, 2.53], [2.43, 10.51, 1.17], [7.28, 10.46, 9.38], [9.85, 6.36, 6.22], [8.58, 10.79, 5.74], [8.96, 8.53, 8.1], [2.9, 2.67, 5.7], [3.74, 1.71, 3.23], [7.3, 6.09, 8.25], [8.25, 3.08, 4.58], [0.12, 3.77, 5.5], [6.81, 5.62, 5.07], [10.12, 8.59, 4.27], [9.77, 5.59, 1.71], [3.86, 8.81, 9.24], [6.08, 3.72, 7.29], [7.68, 9.5, 0.81], [3.17, 6.45, 10.26], [7.27, 8.42, 5.78], [5.6, 3.7, 3.09], [0.79, 6.62, 1.13], [11.11, 9.66, 6.75], [6.68, 1.96, 9.56], [10.85, 2.56, 2.75], [3.33, 10.01, 4.16], [9.22, 4.26, 9.04], [1.69, 10.52, 9.66], [4.01, 0.16, 10.37], [0.63, 5.35, 7.57], [5.39, 2.31, 0.61], [0.58, 1.09, 6.51], [5.13, 10.53, 7.52], [5.55, 8.41, 3.49], [2.14, 3.97, 2.74], [4.94, 7.04, 7.11], [3.85, 7.9, 1.29], [0.46, 11.25, 3.78], [5.87, 1.31, 5.48], [3.4, 1.18, 8.01], [10.11, 3.08, 0.06], [3.52, 4.6, 7.92], [1.22, 8.54, 2.85]], "Ta": [[0.11, 5.66, 5.66], [3.61, 10.55, 8.71]]}}, "density": {"method": "The volume that VASP's r²SCAN+rVV10 gave after the learned potential's quench.", "known_error": "It was 4% from the measured density (root mean square) in 45 oxide glasses and dense films.", "g_per_cm3": 7.35}, "thermal_conductivity": {"method": "Calculated by the harmonic theory of Allen and Feldman, in r²SCAN+rVV10 without spin, by our plane-wave PAW DFT code. That relaxed the cell's atoms again at its volume, to 0.003 eV/Å, and found its force constants by perturbation theory, at 500 eV and Γ. They were interpolated to 4×4×4 wavevectors, with the long-ranged forces of the Born charges. A mode's diffusivity sums its couplings to the others by the heat flux, and we gave that sum's delta function a Gaussian's standard deviation of 0.9 meV, which is four spacings of the lower half of the modes. The modes have Bose–Einstein statistics, and the structure is frozen at every temperature. Anharmonicity, the long free paths of sound waves, any electrons' heat and a film's interfaces are left out.", "known_error": "It usually reads low, and it failed its check on films. For about 55 bulk oxide glasses at room temperature, it gave a median 0.8 of the measured value, and 0.65 to 1.1 for eight in ten. About a quarter of those were measured as diffusivities, which we multiplied by our own heat capacities. For 19 oxide and nitride films the median was 0.8 too, but that range was 0.5 to 1.6, and it predicted the changes between one laboratory's films no better than assuming none. In–Zn and In–Ga–Zn oxides read 0.45 to 0.75, and no oxide of Hf or Zr could be checked. Other temperatures are nearly unchecked, and the cold values can be much lower still, as Si₃N₄'s was at 100 K.", "cautions": ["Some of these results are doubtful; see the notes after them."], "at_300_k_w_per_m_k": 0.746, "along_x_y_and_z_at_300_k_w_per_m_k": [0.726, 0.76, 0.752], "by_temperature_w_per_m_k": {"100 K": 0.422, "150 K": 0.554, "200 K": 0.644, "250 K": 0.705, "300 K": 0.746, "400 K": 0.796, "500 K": 0.822, "600 K": 0.837}, "notes_on_the_results": {"cautions": ["In this cell, some interpolated modes away from Γ are imaginary, and are left out."]}}, "dielectric_response": {"method": "Perturbation theory in r²SCAN+rVV10 by our DFT code, on a shifted 2×2×2 mesh, with the ions' part from the harmonic modes at Γ. One soft mode can dominate that part in a cell.", "known_error": "These weren't themselves checked against measurements. In 356 oxide cells both constants were a median 2% above those of a method in VASP, whose static constant erred by about 25% against measured oxides. That one was 1.6 to 1.8 times too high for five of nine films with much La or Zr, and only 0.4 to 0.6 of the four highest measured constants, those of Nb₂O₅, SrTa₂O₆, LaLuO₃ and a bismuth borate.", "electronic_dielectric_constant": 4.28, "static_dielectric_constant": 22.3, "mean_born_charges_e": {"Hf": 4.74, "La": 4.17, "O": -2.56, "Ta": 5.17}}, "run_times": ["r²SCAN+rVV10 relaxation, perturbation theory with a field and Allen–Feldman sums in our DFT code (98 atoms): 776 s on 16 vCPUs (AMD EPYC)."]}